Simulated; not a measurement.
{"formula": "NaLaNiH6", "space_group": "P3m1", "property": "effective masses", "method": {"name": "r²SCAN without spin–orbit coupling or phonons, as the bare bands' conductivity masses, averaged over each edge's carriers at 300 K", "program": "The DFT code and BoltzTraP2 26.3.1", "known_error": "We have no test on magnets, whose masses depend strongly on the functional."}, "notes": ["A carrier's mass is the harmonic mean over directions.", "The distance to the next band is the least at one k-point, among the states within 0.1 eV of the edge.", "The masses are averaged over magnetic domains.", "The moments are held in their order, which a real crystal may have lost at 300 K. Another order, even of nearly the same energy, can halve or double a heavy mass.", "The magnetic cell is 4 times as large as the crystal's primitive cell. That folds the bands, so the next band can be the same one, brought from another wavevector.", "The remaining notes are on the crystal's structure and ground state.", "r²SCAN can choose the wrong magnetic order, or give one to a crystal that really has none."], "caution": "Some of these results are doubtful; see the notes after them.", "values": {"electron_mass_mₑ": 2.2, "electron_masses_by_direction_mₑ": {"in the ab plane": 1.8, "along c": 4.4}, "electron_density_of_states_mass_mₑ": 4.7, "effective_density_of_conduction_states_at_300_K_per_cm3": 2.6e+20, "distance_to_the_next_conduction_band_of_its_spin_eV": 0.14, "hole_mass_mₑ": 2.1, "hole_masses_by_direction_mₑ": {"in the ab plane": 1.9, "along c": 2.8}, "hole_density_of_states_mass_mₑ": 3.5, "effective_density_of_valence_states_at_300_K_per_cm3": 1.6e+20, "distance_to_the_next_valence_band_of_its_spin_eV": 0.23}, "structure": {"cell": {"a": 4.921, "c": 4.199}, "sites": [["Na", "1a", 0, 0, 0], ["La", "1b", "1/3", "2/3", 0.4925], ["Ni", "1c", "2/3", "1/3", 0.7835], ["H", "3d", 0.4987, 0.5013, 0.9887], ["H", "3d", 0.8234, 0.1766, 0.5515]], "relaxed_in": "r²SCAN", "starting_structure": "a calculated one from the Alexandria database"}, "ground_state": {"method": "r²SCAN", "program": "dft", "energy_above_hull_meV_per_atom": 55, "magnetic_order": "antiferromagnetic"}, "notes_on_the_results": {"notes": ["The gap of these bands, 0.67 eV, is well under HSE06's, 1.87, but HSE06 can overstate the gaps of such compounds, so either may be the nearer.", "The remaining notes are on the crystal's structure and ground state.", "A non-collinear magnetic order, of which none was calculated, is likely to be lower.", "In its magnetic order, a distortion strains the crystal by up to 0.4% and shifts atoms by up to 0.03 Å, which is averaged out in the structure that is given.", "Without a U, the gap in r²SCAN of a compound with moments on an open d shell can be several times too narrow."]}, "run_times": {"this_property": ["r²SCAN single point with band energies, 6 runs (36 atoms, 144 k-points, spin-polarised): from 64 s (bands at 2 k-points) to 3.8 min (bands at 320 k-points) on 16 vCPUs (Intel Xeon), summing to 15 min.", "BoltzTraP2, band interpolation and Boltzmann transport (36 atoms, 12 bands, 603 irreducible k-points): 9 s on 4 vCPUs (Intel Xeon).", "Together these used 3.9 vCPU-hours."]}}